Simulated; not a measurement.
{"formula": "Na6VF12", "space_group": "P-1", "property": "electric field gradients and quadrupole couplings", "method": {"name": "r²SCAN", "program": "dft", "known_error": "In our tests on 74 crystals, none a known magnet or with a U, 83 quadrupole couplings lay typically 10% from the measured ones, but small ones can be far off, and in four salts with nearly degenerate d orbitals Fe's Mössbauer splittings were mostly 1.6 to 3 times too large."}, "notes": ["The gradients are for atoms at rest. Vzz is the tensor's principal value of largest size. A coupling is the size of eQVzz/h, for the isotope's tabulated quadrupole moment Q (Stone, IAEA, INDC(NDS)-0833, 2021). A site's number counts its element's sites in the structure's order.", "The gradients are those of the magnetic state, whose order, uneven filling of the orbitals or slight distortion can give a site a gradient or an asymmetry that the structure's symmetry forbids. Where it makes a site's atoms differ, the largest is given. An NQR line leaves out the hyperfine field of that order, which would split it.", "The remaining notes are on the crystal's structure and ground state.", "Where the moments lie on non-metals, the gap in r²SCAN can be far narrower than a hybrid functional's.", "r²SCAN can choose the wrong magnetic order, or give one to a crystal that really has none."], "caution": "Some of these results are doubtful; see the notes after them.", "structure": {"cell": {"a": 6.2, "b": 6.212, "c": 6.924, "alpha": 74.04, "beta": 83.6, "gamma": 89.83}, "sites": [["Na", "2i", 0.1053, 0.3555, 0.383], ["Na", "2i", 0.3511, 0.6433, 0.8444], ["Na", "2i", 0.4691, 0.7451, 0.351], ["V", "1a", 0, 0, 0], ["F", "2i", 0.0167, 0.2629, 0.0566], ["F", "2i", 0.0543, 0.8669, 0.2514], ["F", "2i", 0.2361, 0.5234, 0.5998], ["F", "2i", 0.284, 0.0183, 0.9146], ["F", "2i", 0.3568, 0.5473, 0.1663], ["F", "2i", 0.4099, 0.1051, 0.4051]], "relaxed_in": "r²SCAN", "starting_structure": "a calculated one from the Alexandria database"}, "values": {"sites": {"Na1": {"Vzz_1e21_V_per_m2": -1.46, "asymmetry": 0.55, "Vzz_axis": "at 29° to its shortest bond (to F)", "isotope": "23Na", "quadrupole_coupling_size_MHz": 3.67, "highest_NQR_line_MHz": 1.92}, "Na2": {"Vzz_1e21_V_per_m2": -1.56, "asymmetry": 0.92, "Vzz_axis": "along c", "isotope": "23Na", "quadrupole_coupling_size_MHz": 3.92, "highest_NQR_line_MHz": 2.22}, "Na3": {"Vzz_1e21_V_per_m2": -1.36, "asymmetry": 0.77, "Vzz_axis": "towards a neighbouring F", "isotope": "23Na", "quadrupole_coupling_size_MHz": 3.43, "highest_NQR_line_MHz": 1.88}, "V": {"Vzz_1e21_V_per_m2": -1.25, "asymmetry": 0.29, "isotope": "51V", "quadrupole_coupling_size_MHz": 1.57, "highest_NQR_line_MHz": 0.334}, "F1": {"Vzz_1e21_V_per_m2": 6.5, "asymmetry": 0.18}, "F2": {"Vzz_1e21_V_per_m2": 6.66, "asymmetry": 0.06}, "F3": {"Vzz_1e21_V_per_m2": 1.23, "asymmetry": 0.82}, "F4": {"Vzz_1e21_V_per_m2": 6.72, "asymmetry": 0.15}, "F5": {"Vzz_1e21_V_per_m2": 2.35, "asymmetry": 0.4}, "F6": {"Vzz_1e21_V_per_m2": 23.7, "asymmetry": 0.04}}}, "ground_state": {"method": "r²SCAN", "program": "dft", "energy_above_hull_meV_per_atom": 56, "magnetic_order": "antiferromagnetic", "kind_of_order_is_decided_in_this_method": false}, "notes_on_the_results": {"notes": ["Where the asymmetry is near 1, Vzz's sign and axis say little.", "The remaining notes are on the crystal's structure and ground state.", "The crystal's relaxation began in space group R-3 with 19 atoms in the primitive cell, and didn't keep that symmetry.", "Against the structure on which the magnetic orders were first compared, the lowest one's relaxation strains the crystal by up to 15.1% and shifts atoms by up to 0.85 Å.", "Relaxed from the crystal's structure, a start with parallel spins ends as low or lower, so the magnetic order is in doubt."]}, "run_times": {"this_property": ["r²SCAN single point with electric field gradients (38 atoms, 175 k-points, spin-polarised): 2.5 min on 16 vCPUs (Intel Xeon)."]}}